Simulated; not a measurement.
{"formula": "LaAmO4", "space_group": "R-3m", "property": "band gap", "method": {"name": "HSE06, without phonons or spin–orbit coupling", "program": "dft"}, "notes": ["HSE06 exaggerates a metal's splitting of the spins, and can make a half-metal of one that really has no such gap, or no moments.", "The calculation keeps the crystal's symmetry, so it could miss a gap that needs orbitals or charges to order, or atoms to pair.", "The remaining notes are on the crystal's structure and ground state.", "Nearly all the compounds of Am from which the hull is built are copies of like elements' compounds, so a missing competing phase is likelier than usual.", "A partly filled 5f shell has several states in r²SCAN, and a calculation can end in one that is up to 0.1 eV per atom above the lowest, with another gap and another ranking of the magnetic orders. In our tests against measurement, r²SCAN bound trivalent americium too weakly, by about 0.8 eV for each Am atom, and tetravalent by 0.4. So it can make americium divalent where it really isn't.", "r²SCAN can give a metal moments that are too large, or that the real one lacks, and can choose the wrong order."], "caution": "Some of these results are doubtful; see the notes after them.", "structure": {"cell": {"a": 3.919, "c": 18.818}, "sites": [["La", "3a", 0, 0, 0], ["Am", "3b", 0, 0, 0.5], ["O", "6c", 0, 0, 0.1362], ["O", "6c", 0, 0, 0.3861]], "relaxed_in": "r²SCAN", "starting_structure": "a guess, made by putting other elements into another crystal's structure, with its cell estimated from like compounds, by learned potentials and a fit to DFT's volumes"}, "values": {"band_gap_eV": 0.0, "gap_of_one_spin_eV": 5.63}, "ground_state": {"method": "r²SCAN", "program": "dft", "energy_above_hull_meV_per_atom": 0, "band_gap_eV": 0.0, "band_gap_with_spin_orbit_eV": 0.0, "magnetic_order": "ferromagnetic"}, "notes_on_the_results": {"notes": ["It is a half-metal in HSE06: the minority spin has a gap of 5.63 eV, with the Fermi level about 1.5 eV above the gap's lower edge.", "In r²SCAN it is a half-metal too.", "The remaining notes are on the crystal's structure and ground state.", "The ground state's moments on americium are the spins alone, without the orbital moments that spin–orbit coupling brings. The real moments on americium, and their order, may be quite different, or they may vanish.", "r²SCAN puts the filled 5f levels of americium too high and the empty ones too low, which can close a gap, and then makes its magnetic order unreliable. Such salts are usually insulators, so the real crystal may well have a gap."], "on_the_method": {"known_error": "In our tests HSE06 and r²SCAN disagreed on which magnets are half-metals, as on Co₂MnSi and Co₂FeSi, and we have no test of one spin's gap against measurement."}}, "run_times": {"this_property": ["HSE06 single point with band energies, 4 runs (6 atoms, 196 k-points, bands at 7 k-points, spin-polarised): 2.7 to 18 min each on 16 vCPUs (Intel Xeon), summing to 30 min.", "PBEsol+U single point, 3 runs (6 atoms, 32 k-points, spin-polarised): 5 to 7 s each on 4 vCPUs (Intel Xeon), summing to 18 s.", "PBEsol+U search for the lowest filling of the orbitals (6 atoms, 32 k-points, spin-polarised, light settings): 20 s on 4 vCPUs (Intel Xeon).", "Together these used 8.2 vCPU-hours."]}}